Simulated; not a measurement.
{"formula": "KEuPSe4", "space_group": "P2_1/m", "property": "a calculation that gave no result", "of": "relaxed structure and ground state", "method": {"name": "r²SCAN", "program": "ABINIT 10.8.3", "in_general": "The crystal is relaxed with density functional theory in ABINIT, a plane-wave PAW code, using r²SCAN, a meta-GGA functional, with spin. DFT starts from a learned potential's guess (PET-MAD or PET-OMat) where that lies near the starting structure, and from the starting structure too where the guess goes far. A few collinear magnetic orders are tried wherever a moment survives, and the relaxation keeps the starting symmetry unless such an order lowers it. All this is at 0 K, for perfectly ordered crystals, without zero-point energy, spin–orbit coupling, a Hubbard U or long-range dispersion forces. ABINIT's PAW files are the JTH set, which was made with PBE."}, "notes": ["Its times may leave out other runs that it had begun."], "structure": {"relaxed_in": null, "starting_structure": "a measured one from the Crystallography Open Database", "before_relaxation": {"space_group": "P2_1/m", "cell": {"a": 6.847, "b": 6.952, "c": 9.044, "beta": 107.68}, "sites": [["K", "2e", 0.2265, 0.25, 0.4305], ["Eu", "2e", 0.2713, 0.25, 0.9525], ["P", "2e", 0.6985, 0.25, 0.8037], ["Se", "2e", 0.8702, 0.25, 0.0529], ["Se", "2e", 0.9007, 0.25, 0.655], ["Se", "4f", 0.4951, 0.5018, 0.7558]]}}, "notes_on_the_results": {"notes": ["It was stopped before it finished."]}, "run_times": {"this_calculation": ["ABINIT, r²SCAN single point, 13 runs (spin-polarised): from 47 min (14 atoms, 60 k-points, light settings) to 7.8 h (28 atoms, 36 k-points, light settings) on 16 vCPUs, summing to 38 h.", "The learned potential PET-OMat, finite-difference Hessian to precondition DFT's relaxation, 5 runs: from 8 s to 16 s (both of those: 14 atoms) on 4 vCPUs, summing to 58 s.", "ABINIT, r²SCAN relaxation, 5 runs (spin-polarised): from 83 min (14 atoms, 18 k-points, 5 steps) to 4.3 h (14 atoms, 60 k-points, 3 steps) on 16 vCPUs (AMD EPYC), summing to 16 h.", "ABINIT, r²SCAN single point, unfinished, 5 runs (28 atoms, spin-polarised): from 8.0 h (30 k-points, light settings) to 8.0 h (60 k-points) on 16 vCPUs (AMD EPYC), summing to 40 h.", "Together these used 1509 vCPU-hours."]}}